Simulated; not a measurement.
{"formula": "BaSbAs2", "space_group": "C2/m", "property": "relaxed structure and formation energy", "method": {"name": "r²SCAN+rVV10", "program": "dft"}, "notes": ["A learned potential took the relaxation's first steps, and DFT finished it. No distortion of lower symmetry was looked for, except any that an order of spins or orbitals brings, so the crystal may be unstable against one.", "The values with spin–orbit coupling rest on a further run, with no atom moved. All the others leave it out.", "The hull is built from a list of measured and predicted phases of these elements, in the same method. Most of those were relaxed by a learned potential and then loosely by DFT, which in a few left the potential's cell as it was.", "The states at the Fermi level are averaged over about 0.1 eV.", "The formation energy is relative to bcc Ba, rhombohedral Sb and grey As.", "Our list of phases has no other structure of this formula, so none was compared."], "values": {"formation_energy_eV_per_atom": -0.777, "energy_above_hull_meV_per_atom": 0, "cohesive_energy_eV_per_atom": 3.56, "band_gap_eV": 0.0, "states_at_fermi_level_per_eV_per_atom": 0.05, "unenhanced_sommerfeld_coefficient_mJ_per_K2_per_mol_of_atoms": 0.13, "density_g_per_cm3": 5.73, "volume_Å3_per_atom": 29.62, "magnetic_order": "none", "formation_energy_with_spin_orbit_eV_per_atom": -0.777, "band_gap_with_spin_orbit_eV": 0.0, "states_at_fermi_level_with_spin_orbit_per_eV_per_atom": 0.06, "dimensions_of_bonding": 3, "is_polar": false, "nearest_neighbours_Å": {"As–As": 2.46, "Sb–As": 2.64, "Ba–As": 3.3}, "neighbours": {"Ba": "8 As at 3.30 to 3.63 Å and 1 Sb at 3.56 Å [1 more Sb at 3.84 Å]", "Sb": "2 As at 2.64 Å and 1 Sb at 2.84 Å", "As": "1 As at 2.46 Å, 1 Sb at 2.64 Å (As–As–Sb 103°) and 4 Ba at 3.30 to 3.63 Å"}, "lowest_mixture_of_other_formulas": [{"formula": "BaAs3", "space_group": "C2/m", "share_of_atoms": 0.667, "formation_energy_eV_per_atom": -0.795, "structure_is_from": "the Materials Project"}, {"formula": "BaSb3", "space_group": "C2/m", "share_of_atoms": 0.333, "formation_energy_eV_per_atom": -0.695, "structure_is_from": "the Materials Project"}], "energy_above_that_mixture_meV_per_atom": -16}, "structure": {"cell": {"a": 10.311, "b": 7.985, "c": 6.239, "beta": 112.72}, "sites": [["Ba", "4i", 0.1549, 0, 0.3227], ["Sb", "4i", 0.4981, 0, 0.7714], ["As", "8j", 0.15, 0.2264, 0.8147]], "relaxed_in": "r²SCAN+rVV10", "before_relaxation": {"source": "a calculated one, made by putting other elements into a structure from the Materials Project or the Crystallography Open Database and relaxing it with the learned potential PET-OMat", "space_group": "C2/m", "cell": {"a": 10.548, "b": 8.059, "c": 6.289, "beta": 112.31}, "sites": [["Ba", "4i", 0.1565, 0, 0.3171], ["Sb", "4i", 0.4997, 0, 0.7711], ["As", "8j", 0.1508, 0.224, 0.8158]]}}, "notes_on_the_results": {"notes": ["Through its 8 As, Ba shares faces with 2 Ba, edges with 6 Ba, and corners with 4 Ba. That count leaves out Sb.", "No moments survive from a start with parallel spins.", "It has no gap, as the valence and conduction bands overlap, by at least 0.24 eV.", "With spin–orbit coupling it has no gap, as the valence and conduction bands overlap by at least 0.23 eV. Without it there is none, as they overlap by at least 0.24 eV. The two overlaps come from different k-points, so a change in them needn't all be the coupling's."], "on_the_method": {"known_error": "On compounds with a large volume per atom in our tests, it missed measured formation enthalpies by 0.06 eV per atom and volumes by 1.7% on average. Its competing phases and elements may have used any of our builds. Put on one zero, their energies agreed within 0.13 meV per atom in nine of ten, but about one magnetic run in fifty ended in another state."}}, "run_times": {"relaxation_and_ground_state": ["The learned potential PET-MAD, first guess at the structure, which DFT may not use (8 atoms): 12 s on 4 vCPUs (AMD EPYC).", "r²SCAN+rVV10 single point, 2 runs (8 atoms): 8 s (36 k-points, spin-polarised) and 10 s (144 k-points, light settings) on 4 vCPUs.", "r²SCAN+rVV10 single point, 2 runs (8 atoms): 10 s (144 k-points, spin-polarised, light settings) and 13 s (384 k-points) on 16 vCPUs (Intel Xeon).", "r²SCAN+rVV10 relaxation (8 atoms, 175 k-points, 9 steps): 23 s on 16 vCPUs (Intel Xeon).", "r²SCAN+rVV10 single point with band energies, 3 runs (8 atoms, 192 k-points): from 8 s (bands at 32 k-points) to 18 s (bands at 11 k-points) on 16 vCPUs (AMD EPYC), summing to 35 s.", "r²SCAN+rVV10 single point with density of states (8 atoms, 80 k-points, 640-point k-mesh for the density of states): 7 s on 16 vCPUs (AMD EPYC).", "r²SCAN+rVV10+SOC single point with density of states (8 atoms, 80 k-points, 640-point k-mesh for the density of states): 42 s on 16 vCPUs (Intel Xeon).", "r²SCAN+rVV10+SOC single point with band energies (8 atoms, 80 k-points, bands at 12 k-points): 15 s on 16 vCPUs (Intel Xeon).", "Together these used 41 vCPU-minutes."]}}